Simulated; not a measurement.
{"material": "amorphous Hf₀.₈Ti₀.₂O₁.₄₅N₀.₃₆ on 3C-SiC", "family": "amorphous insulators on silicon, germanium and other cubic channels", "design": {"channel": "3C-SiC", "host": "Hf", "guest": "Ti", "share": 0.2, "nitrogen": 0.2}, "what": "one cell of amorphous Hf₀.₈Ti₀.₂O₁.₄₅N₀.₃₆", "formula": "Hf28Ti7N12O52", "method": "Quenched from the melt with the learned potential PET-MAD, which also gave the vibrations, and relaxed with its cell in r²SCAN (our DFT code). The gap with vibrations is from one snapshot, so its difference from the gap at rest is noisy. A gap is at Γ. It passes over one filled level for every 20 anions, and up to as many empty ones that are spread over fewer than ten atoms. The optical permittivity is from r²SCAN in VASP.", "check_against_measurements": {"summary": "This method failed its check, against internal photoemission from one group on 12 channels and photoemission from seven groups on silicon. Between channels, a change in the insulator's conduction edge over the channel's valence edge was 0.68 eV off (root mean square), where 0.5 was allowed and predicting no change gives 0.70. A change of insulator was 0.69 eV off for electrons, against 0.64, and 0.87 for holes, against 0.92. Without silica, both were about twice as far off as predicting no change. Against internal photoemission, the conduction edges of insulators other than silica lay 0.5 eV too low on silicon, on average, and 0.5 eV too high on germanium. Barriers for holes were 0.7 eV too high on average, and Al₂O₃'s and HfO₂'s on silicon 0.9 to 2.3 eV too high. Nine of the alloy channels weren't compared, SiGe among them. The channel's gap, which the barrier for electrons subtracts, is unchecked, as are the density, the permittivity and the bonds.", "properties": {}}, "caveats": ["By our own rule, a cell is partly crystallised if its cations' strongest Bragg peak is over half a perfect crystal's. Glassy ones have 0.15 to 0.4 of it, and some lie between.", "The hybrid's gaps of these glasses can miss those of real films by about 2 eV either way. Silica's is 9.9 eV against a measured 8.9 (Afanas'ev and Stesmans, 2000)."], "quench_ps": 13.8, "partly_crystallised": false, "density_g_cm3": 7.996, "optical_permittivity_zz": 4.733, "gap_ev": {"r2scan": 3.288, "hse06": 4.365, "dielectric_dependent_pbe0": 4.781, "dielectric_dependent_pbe0_with_vibrations": 4.583}, "cations": {"Hf": {"anions_around": 6.214, "median_bond_angstrom": 2.121}, "Ti": {"anions_around": 5.0, "median_bond_angstrom": 1.944}}, "largest_force_left_ev_angstrom": 0.054, "structure_from_learned_potential": {"lattice_angstrom": [[10.93, 0.0, 0.0], [0.0, 10.93, 0.0], [0.0, 0.0, 10.93]], "sites_fractional": [["Ti", 0.4516, 0.6958, 0.4442], ["O", 0.718, 0.4547, 0.7062], ["O", 0.9602, 0.2663, 0.0789], ["Hf", 0.9842, 0.3669, 0.429], ["Hf", 0.5736, 0.3612, 0.7653], ["O", 0.24, 0.1096, 0.258], ["Ti", 0.6258, 0.7611, 0.6313], ["Hf", 0.1273, 0.5483, 0.87], ["O", 0.1821, 0.7827, 0.6481], ["O", 0.2087, 0.0253, 0.4785], ["Hf", 0.8314, 0.1109, 0.23], ["N", 0.9641, 0.4273, 0.8916], ["O", 0.5533, 0.8883, 0.7275], ["Hf", 0.8238, 0.5589, 0.8006], ["O", 0.0017, 0.0491, 0.1527], ["O", 0.6576, 0.5891, 0.2249], ["O", 0.9609, 0.9927, 0.5125], ["Ti", 0.5639, 0.8556, 0.9045], ["O", 0.7456, 0.5315, 0.9707], ["O", 0.4202, 0.4235, 0.6805], ["Hf", 0.3373, 0.0536, 0.1128], ["Hf", 0.2296, 0.3541, 0.6738], ["O", 0.3213, 0.2504, 0.5593], ["N", 0.4499, 0.2109, 0.0756], ["O", 0.0916, 0.9838, 0.7065], ["N", 0.2214, 0.5572, 0.7087], ["N", 0.3977, 0.5432, 0.4209], ["O", 0.4809, 0.9721, 0.996], ["Hf", 0.3495, 0.1253, 0.4231], ["O", 0.6444, 0.3954, 0.4181], ["Hf", 0.8159, 0.3569, 0.009], ["O", 0.7515, 0.0958, 0.6181], ["Hf", 0.545, 0.2614, 0.2385], ["O", 0.904, 0.5449, 0.512], ["Hf", 0.0715, 0.6093, 0.5761], ["Hf", 0.5779, 0.0743, 0.6738], ["Hf", 0.8312, 0.979, 0.9333], ["Ti", 0.0753, 0.9067, 0.1133], ["O", 0.9606, 0.2039, 0.3244], ["Hf", 0.7579, 0.5457, 0.3872], ["O", 0.7038, 0.7018, 0.7614], ["N", 0.4876, 0.031, 0.5159], ["Ti", 0.1173, 0.9218, 0.5512], ["Hf", 0.0603, 0.2526, 0.9041], ["Hf", 0.4718, 0.3864, 0.5016], ["Hf", 0.2813, 0.4596, 0.2921], ["O", 0.8734, 0.4344, 0.303], ["O", 0.8788, 0.9242, 0.7669], ["O", 0.5244, 0.7069, 0.0646], ["O", 0.4948, 0.1825, 0.8083], ["O", 0.498, 0.4317, 0.9258], ["N", 0.4046, 0.2989, 0.349], ["N", 0.685, 0.1637, 0.3463], ["N", 0.5869, 0.2596, 0.6015], ["O", 0.8885, 0.2638, 0.553], ["O", 0.2177, 0.3567, 0.8641], ["Hf", 0.3406, 0.3606, 0.0118], ["Hf", 0.0446, 0.8231, 0.8], ["O", 0.6255, 0.647, 0.4992], ["O", 0.0411, 0.7755, 0.4703], ["Hf", 0.9361, 0.1011, 0.6708], ["O", 0.8147, 0.7094, 0.3172], ["N", 0.9836, 0.6524, 0.7505], ["O", 0.0266, 0.8197, 0.2423], ["O", 0.3119, 0.7934, 0.4138], ["O", 0.7019, 0.2787, 0.8903], ["O", 0.4237, 0.7557, 0.8663], ["O", 0.2828, 0.5438, 0.979], ["O", 0.1436, 0.5732, 0.3899], ["O", 0.0956, 0.4217, 0.5722], ["O", 0.9207, 0.1339, 0.864], ["O", 0.1489, 0.3332, 0.3491], ["O", 0.0859, 0.2249, 0.7206], ["O", 0.4428, 0.7171, 0.6177], ["O", 0.2708, 0.6325, 0.1953], ["O", 0.1957, 0.1578, 0.0208], ["O", 0.7123, 0.8432, 0.0131], ["Hf", 0.6786, 0.7723, 0.1928], ["Hf", 0.8702, 0.855, 0.4115], ["O", 0.7481, 0.1127, 0.0648], ["N", 0.7742, 0.939, 0.2734], ["O", 0.4702, 0.0636, 0.2647], ["N", 0.1872, 0.7348, 0.8894], ["Hf", 0.3228, 0.7188, 0.0288], ["O", 0.4361, 0.4454, 0.1606], ["Hf", 0.1044, 0.2217, 0.201], ["Hf", 0.1782, 0.7351, 0.3138], ["Ti", 0.7215, 0.2438, 0.5023], ["Hf", 0.5868, 0.1464, 0.9649], ["N", 0.246, 0.879, 0.116], ["O", 0.7162, 0.8666, 0.5155], ["O", 0.6714, 0.3578, 0.1304], ["O", 0.2032, 0.3717, 0.1343], ["Hf", 0.6008, 0.9834, 0.3788], ["O", 0.6654, 0.0142, 0.8567], ["O", 0.9815, 0.8677, 0.975], ["Ti", 0.3076, 0.7052, 0.7351], ["Hf", 0.5791, 0.5238, 0.0712], ["O", 0.5487, 0.8119, 0.3139]]}, "structure_after_r2scan": {"lattice_angstrom": [[10.63, -0.036, -0.161], [-0.036, 11.178, 0.058], [-0.161, 0.058, 11.072]], "sites_fractional": [["Ti", 0.4559, 0.688, 0.4468], ["O", 0.7134, 0.4623, 0.712], ["O", 0.9613, 0.2704, 0.0696], ["Hf", 0.9865, 0.3673, 0.425], ["Hf", 0.5749, 0.3599, 0.7683], ["O", 0.2259, 0.1076, 0.2513], ["Ti", 0.6264, 0.7653, 0.6337], ["Hf", 0.1344, 0.548, 0.8692], ["O", 0.1863, 0.7797, 0.6513], ["O", 0.207, 0.019, 0.4726], ["Hf", 0.8246, 0.1018, 0.2302], ["N", 0.9638, 0.4332, 0.8887], ["O", 0.5548, 0.894, 0.7252], ["Hf", 0.824, 0.5641, 0.8041], ["O", 0.9742, 0.04, 0.1115], ["O", 0.6596, 0.5882, 0.2238], ["O", 0.9616, 0.9849, 0.5176], ["Ti", 0.5659, 0.8697, 0.9016], ["O", 0.7458, 0.5412, 0.972], ["O", 0.421, 0.4184, 0.6762], ["Hf", 0.3373, 0.0544, 0.1164], ["Hf", 0.233, 0.351, 0.6744], ["O", 0.3171, 0.2496, 0.5548], ["N", 0.4553, 0.2115, 0.0845], ["O", 0.1028, 0.9778, 0.706], ["N", 0.2274, 0.5568, 0.7108], ["N", 0.403, 0.5378, 0.4201], ["O", 0.4756, 0.9809, 0.9904], ["Hf", 0.3425, 0.1274, 0.4185], ["O", 0.6443, 0.3884, 0.4093], ["Hf", 0.8177, 0.3702, 0.0116], ["O", 0.7545, 0.0923, 0.6154], ["Hf", 0.5533, 0.2789, 0.2413], ["O", 0.9044, 0.5361, 0.5114], ["Hf", 0.0727, 0.6055, 0.5779], ["Hf", 0.5778, 0.0776, 0.6751], ["Hf", 0.8422, 0.985, 0.9452], ["Ti", 0.068, 0.9024, 0.1125], ["O", 0.9606, 0.2011, 0.3114], ["Hf", 0.7563, 0.5437, 0.3868], ["O", 0.7092, 0.7088, 0.7624], ["N", 0.4874, 0.0389, 0.5146], ["Ti", 0.1227, 0.9155, 0.5522], ["Hf", 0.0591, 0.2582, 0.9011], ["Hf", 0.4726, 0.3792, 0.5001], ["Hf", 0.2799, 0.4646, 0.2877], ["O", 0.8764, 0.44, 0.2997], ["O", 0.8859, 0.931, 0.7761], ["O", 0.5183, 0.7037, 0.0778], ["O", 0.4925, 0.184, 0.8048], ["O", 0.4971, 0.4258, 0.9276], ["N", 0.4031, 0.2976, 0.3463], ["N", 0.6791, 0.1588, 0.3412], ["N", 0.5966, 0.2623, 0.6052], ["O", 0.893, 0.2587, 0.5421], ["O", 0.2193, 0.3624, 0.863], ["Hf", 0.3402, 0.3571, 0.0158], ["Hf", 0.0457, 0.8187, 0.7985], ["O", 0.6315, 0.6463, 0.5035], ["O", 0.0403, 0.7697, 0.4751], ["Hf", 0.9445, 0.0919, 0.677], ["O", 0.8129, 0.7088, 0.3254], ["N", 0.9846, 0.6528, 0.7448], ["O", 0.0251, 0.8321, 0.2526], ["O", 0.3096, 0.7839, 0.4207], ["O", 0.7035, 0.2828, 0.8986], ["O", 0.4326, 0.7591, 0.8704], ["O", 0.2912, 0.5458, 0.9844], ["O", 0.1394, 0.5695, 0.3886], ["O", 0.1021, 0.4212, 0.5688], ["O", 0.9225, 0.1351, 0.8613], ["O", 0.1494, 0.3361, 0.3426], ["O", 0.0895, 0.222, 0.7215], ["O", 0.4475, 0.7135, 0.6197], ["O", 0.2626, 0.6379, 0.1958], ["O", 0.1991, 0.177, 0.0199], ["O", 0.7074, 0.8501, 0.0158], ["Hf", 0.6728, 0.7701, 0.198], ["Hf", 0.8671, 0.8531, 0.4159], ["O", 0.7405, 0.1106, 0.0682], ["N", 0.7671, 0.9348, 0.2773], ["O", 0.4522, 0.0425, 0.2685], ["N", 0.1923, 0.7304, 0.8864], ["Hf", 0.3227, 0.7212, 0.0325], ["O", 0.439, 0.444, 0.1632], ["Hf", 0.104, 0.2317, 0.1944], ["Hf", 0.1712, 0.7302, 0.3194], ["Ti", 0.7244, 0.23, 0.5014], ["Hf", 0.5827, 0.1468, 0.965], ["N", 0.2421, 0.8844, 0.1054], ["O", 0.7124, 0.8669, 0.5174], ["O", 0.6761, 0.3705, 0.1312], ["O", 0.1993, 0.3813, 0.1321], ["Hf", 0.5916, 0.9795, 0.3792], ["O", 0.6706, 0.0209, 0.8586], ["O", 0.9803, 0.8485, 0.9748], ["Ti", 0.3132, 0.7033, 0.7385], ["Hf", 0.5771, 0.5283, 0.069], ["O", 0.545, 0.8048, 0.3188]]}, "run_times": ["r²SCAN and HSE06 on the channel's crystal in our DFT code (8 atoms): 9 s on 16 vCPUs (AMD EPYC).", "melt, quench and vibrations of the glass with PET-MAD, 6 runs (99 atoms): 696 to 803 s each on 4 vCPUs (Intel Xeon).", "r²SCAN relaxation of the glass in our DFT code, 6 runs (99 atoms): 232 to 465 s each on 16 vCPUs (AMD EPYC, Intel Xeon).", "levels of the glass in our DFT code, once with HSE06 and twice with dielectric-dependent PBE0, 6 runs (99 atoms): 440 to 989 s each on 16 vCPUs (AMD EPYC, Intel Xeon).", "melt and quench of the insulator on the channel with PET-MAD, 10 runs (233 atoms): 725 to 1,507 s each on 16 vCPUs (AMD EPYC, Intel Xeon).", "r²SCAN relaxation of the stack in our DFT code, 10 runs (233 atoms): 104 to 353 s each on 16 vCPUs (AMD EPYC, Intel Xeon)."]}